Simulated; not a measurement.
{"formula": "Hf", "space_group": "P6_3/mmc", "property": "dilute substitutional solute", "of": {"solute": "Sn"}, "method": {"name": "r²SCAN supercell, relaxed in a fixed cell and corrected for its strain", "program": "dft", "known_error": "In pure non-magnetic metals, plain r²SCAN missed 22 measured heats of solution by 0.13 eV on average and up to 0.5, 32 changes of volume by 0.6 Å³ and up to 3.8, with transition metals' the worst, and 18 bindings with a vacancy by 0.07 eV and up to 0.2, and all three heats at saturation were 0.3 to 0.7 eV too high."}, "notes": ["One atom of Sn took the place of one of Hf in a supercell of 48 atoms that repeats every 10.1 Å, and the atoms were relaxed in the fixed cell.", "No site between the atoms was calculated. Each relaxation kept its starting symmetry, so a lower form with less would have been missed. Zero-point motion and the entropy of vibrations are left out.", "The values leave out spin–orbit coupling."], "caution": "The crystal's structure or ground state is in some doubt; see the notes after the results.", "structure": {"cell": {"a": 3.198, "c": 5.047}, "sites": [["Hf", "2c", "1/3", "2/3", 0.25]], "relaxed_in": "r²SCAN", "starting_structure": "a measured one from the Crystallography Open Database"}, "values": {"replaces": "Hf", "heat_of_solution_from_its_element_eV": -0.82, "heat_of_solution_at_saturation_eV": 0.34, "change_of_volume_Å3_per_solute_atom": -2.4}, "ground_state": {"method": "r²SCAN", "program": "dft", "energy_above_hull_meV_per_atom": 0, "magnetic_order": "none"}, "notes_on_the_results": {"notes": ["Its heat of solution is −0.82 eV, counted from grey Sn (space group Fd-3m), so dissolving it gives off heat. At saturation the heat is 0.34 eV, with a chemical potential, counted from the element at 0 K, of −1.15 eV for Sn, in equilibrium with solid Hf₅Sn₃ from the Materials Project. The higher that is, the less dissolves. r²SCAN puts grey tin about 0.1 eV too low beside the metal, which raises a heat that is counted from it.", "Relaxing moves the nearest atoms: 12 Hf by 0.01 Å inwards on average. By the cell's stress and the host's bulk modulus, each atom of Sn would shrink the crystal by 2.4 Å³, or 11% of a mean atom's volume. No moment was put on the solute.", "The remaining notes are on the crystal's structure and ground state.", "Learned potentials relaxed some other structures of this formula and put them higher, and DFT didn't calculate them, so one may still be lower."]}, "run_times": {"this_property": ["Choice of a supercell: 3 s on 16 vCPUs (Intel Xeon).", "r²SCAN single point, 3 runs (2 atoms, 3,888 k-points): 6 to 7 s each on 4 vCPUs (AMD EPYC), summing to 20 s.", "r²SCAN single point (48 atoms, 162 k-points): 3.0 min on 16 vCPUs (AMD EPYC).", "r²SCAN relaxation in a fixed cell, 2 runs (48 atoms, 3×3×3 k-mesh): 85 s (5 steps) and 85 s (4 steps) on 16 vCPUs (AMD EPYC).", "Together these used 96 vCPU-minutes.", "Its runs, timed or not, include those on the perfect crystal, but not any shared ones behind its elements' energies and its competing phases."]}}